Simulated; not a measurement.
{"formula": "ZnTiSb2O6", "space_group": "P1", "property": "Mössbauer parameters", "of": {"nucleus": "121Sb"}, "method": {"name": "r²SCAN", "program": "dft", "known_error": "In our tests its isomer shifts missed 16 measured ones by 0.5 mm/s on average, and its quadrupole couplings missed 83 measured ones of various elements, three of them Sb's, by 10% in the median."}, "notes": ["The parameters are for atoms at rest. Velocities are for the γ ray of 37.13 keV. The coupling is eQVzz, for the ground level's tabulated quadrupole moment Q of −543 mb (Stone, IAEA, INDC(NDS)-0833, 2021). A site's number counts its element's sites in the structure's order.", "The isomer shift is against InSb, from the density at the nucleus by a straight line that is fitted to the measured shifts of 16 sites. In our tests that line put InSb itself at +0.47 mm/s, and not at zero. How well it ranks similar crystals hasn't been tested.", "Spin–orbit coupling is left out, which can move the gradients at and beside Sb. In our tests it moved some heavy elements' by next to nothing, and Bi's in Bi₂Se₃ by over half.", "The remaining notes are on the crystal's structure and ground state.", "The gap in r²SCAN is typically 20 to 30% too narrow, by our tests."], "structure": {"cell": {"a": 5.383, "b": 5.403, "c": 5.868, "alpha": 116.13, "beta": 113.65, "gamma": 91.84}, "sites": [["Zn", "1a", 0, 0, 0], ["Ti", "1a", 0.4858, 0.4484, 0.9703], ["Sb", "1a", 0.3461, 0.7213, 0.5621], ["Sb", "1a", 0.8652, 0.3061, 0.5548], ["O", "1a", 0.1335, 0.2289, 0.8601], ["O", "1a", 0.1585, 0.258, 0.4075], ["O", "1a", 0.178, 0.6877, 0.8367], ["O", "1a", 0.6268, 0.1341, 0.8705], ["O", "1a", 0.6402, 0.6235, 0.3508], ["O", "1a", 0.6665, 0.6425, 0.8399]], "relaxed_in": "r²SCAN", "starting_structure": "a calculated one from the Alexandria database"}, "values": {"sites": {"Sb1": {"isomer_shift_mm_per_s": -5.63, "quadrupole_coupling_mm_per_s": 13.42, "Vzz_1e21_V_per_m2": -30.6, "asymmetry": 0.36, "Vzz_axis": "towards a neighbouring O"}, "Sb2": {"isomer_shift_mm_per_s": -5.11, "quadrupole_coupling_mm_per_s": 16.12, "Vzz_1e21_V_per_m2": -36.8, "asymmetry": 0.25, "Vzz_axis": "at 54° to its shortest bond (to O)"}}, "mean_isomer_shift_mm_per_s": -5.37}, "ground_state": {"method": "r²SCAN", "program": "dft", "energy_above_hull_meV_per_atom": 77, "magnetic_order": "none"}, "notes_on_the_results": {"notes": ["By Löwdin's projections, Sb1's valence shell holds 1.75 s and 1.85 p electrons, of which the p orbital along the axis of Vzz holds 0.78 electrons, and the two across it 0.53 each on average; Sb2's valence shell holds 1.74 s and 1.86 p electrons, of which the p orbital along the axis of Vzz holds 0.80 electrons, and the two across it 0.53 each on average. These counts move charge from anions to cations, so they compare only between sites with like neighbours, and to about 0.03 electron. In our tests such counts followed large changes of a gradient, but not always those of about 10%. In a few test crystals an s electron was worth about −19 mm/s of shift, and a p electron +1."]}, "run_times": {"this_property": ["r²SCAN single point with electric field gradients (10 atoms, 294 k-points): 13 s on 16 vCPUs (AMD EPYC).", "r²SCAN single point (10 atoms, 294 k-points): 15 s on 16 vCPUs (AMD EPYC).", "Together these used 7.5 vCPU-minutes."]}}